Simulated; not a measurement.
{"material": "amorphous SiO₂/largely crystalline HfO₂ with an oxide layer of 75% P and 25% In", "family": "dipole layers between amorphous silica and largely crystalline hafnia", "design": {"dopant": "P", "codopant": "In", "share": 25}, "added_cations_1e14_per_cm2": {"In": 1.81, "P": 5.44}, "method": "Learned potentials made this structure. NEP89 quenched the two films, and PET-MAD relaxed them, and then, with every mass set to 25 u, melted the middle of the stack at 5000 K, held it at 3200 K for 4.5 ps, cooled it to 1400 K in 9 ps and then to 100 K, and relaxed it. r²SCAN at 500 eV (PAW, Γ point, dipole correction) then relaxed it for up to 12 steps, towards 0.12 eV/Å. Atoms tagged 0 stayed where the potentials put them, and those tagged 2 moved as one body. The undoped stacks' and crystalline oxides' values were calculated beforehand in the DFT code, with the same PAW files. A threshold shift is the vacuum step of a blank, which is the same stack with a layer of HfO₂, less this stack's. In trials with P alone, no chain of bonds joined the silica to the hafnia in 3 of 16 cells. The shift of such a cell is that of two separate faces with the oxide between them, and not of a bonded gate stack.", "check_against_measurements": "This method missed its check: for six elements, differences between mean shifts were 0.32 V off, where 0.25 was allowed and predicting no change gives 0.44. That supports a large change's direction, and not its size. The other quantities are unchecked. No measured shift was compared for In. No measured shift was compared for P.", "limits": "There is no silicon channel, gate metal or fixed charge, and the layer was put at the interface by hand. The potentials have no explicit long-range electrostatics. PET-MAD's energies favour large dipoles more than r²SCAN's do, so it probably exaggerates differences between layers. The slab's free faces can set its gap. The melt's height is fixed by an assumed volume for each oxide, which the added thickness mostly repeats.", "note": "This is one small glass. Its step scatters from glass to glass by 0.6 to 1.2 V, depending on the layer, so only the mean of many is a prediction. A state's shares are as the DFT code divides it among the atoms, and another division would give other shares.", "zero_of_the_shifts": "The blank only adds HfO₂ to HfO₂, which should shift nothing, yet its vacuum step lies 0.26 ± 0.05 V from that of the stack with no layer, for an unknown cause. So the zero of these shifts is unsure by about that much, and those from the blank were mostly more negative than the measured ones.", "threshold_shift_of_all_cells_V": {"mean": -0.354, "standard_error": 0.098, "cells": 124, "mean_from_the_stack_with_no_layer": -0.081}, "r2SCAN": {"vacuum_step_hafnia_less_silica_eV": -0.737, "slab_gap_eV": 3.78, "highest_filled_state_shares": {"O": 0.95, "Si": 0.0, "Hf": 0.0, "In": 0.0, "P": 0.04}, "lowest_empty_state_shares": {"O": 0.55, "Si": 0.03, "Hf": 0.06, "In": 0.33, "P": 0.03}, "threshold_shift_V": -0.03, "largest_force_left_eV_per_angstrom": 0.07, "dopants": {"In": {"effective_coordination_number": 4.1, "oxygen_bond_angstrom": 2.056, "share_of_its_oxygens_on_Si": 0.44, "share_of_its_oxygens_on_Hf": 0.22}, "P": {"effective_coordination_number": 3.95, "oxygen_bond_angstrom": 1.537, "share_of_its_oxygens_on_Si": 0.17, "share_of_its_oxygens_on_Hf": 0.62}}, "Si_O_Si_bridges": 44, "oxygens_on_one_Si": 8, "O_O_bonds": 0}, "structure_from_the_learned_potentials": {"cell_angstrom": [10.5, 10.5, 30.0], "elements": "O Si Si O O Si Si O O Si O O O O O O Si Si O O O O O Si O O O O O Si O O Si Si Si O O O O O Si O Si O O Si O Si O O O O O O Si Si Si O Si O Si O O O O O Si Si Si O O O O O Hf O O O O O Hf O Hf O Hf O O O O Hf O O O O O Hf O Hf Hf O Hf O O Hf Hf O O O O Hf O O Hf O O Hf Hf O Hf Hf O Hf Hf O O O Hf O O O O Hf O Hf O O Hf Hf O O O O O O In O P O O O P O O O O In O O O O O P O P O O P O P O", "tags": "10001001011011011111001100001111101001110010110010011001110010110010011122221221212122121122222112222121121211221221121211111121211221122211111111111111111111111111111111", "positions_angstrom": [[3.303, 3.333, 12.349], [0.858, 0.258, 6.542], [0.683, 7.931, 6.194], [0.767, 7.976, 7.824], [6.821, 3.723, 12.779], [5.648, 7.048, 6.448], [1.409, 3.101, 6.607], [4.656, 5.606, 12.277], [6.904, 7.275, 5.396], [1.449, 8.761, 14.785], [10.288, 9.755, 11.989], [8.52, 2.298, 8.069], [2.239, 5.372, 16.33], [5.332, 0.192, 11.482], [2.857, 6.079, 7.914], [1.879, 8.85, 13.214], [3.103, 4.97, 12.146], [5.206, 0.548, 9.884], [9.342, 7.363, 11.159], [1.76, 9.159, 10.363], [10.346, 3.455, 6.348], [1.143, 9.414, 5.66], [2.144, 0.657, 12.253], [9.259, 8.985, 10.981], [4.306, 6.373, 5.792], [8.108, 4.556, 6.848], [7.948, 8.412, 7.481], [8.141, 2.042, 5.596], [7.714, 9.405, 11.295], [7.54, 2.544, 9.344], [9.014, 4.773, 11.585], [2.541, 5.337, 10.637], [5.397, 6.558, 11.14], [8.178, 8.204, 5.86], [6.19, 9.366, 11.909], [1.36, 10.481, 8.065], [1.685, 6.778, 5.666], [3.754, 1.16, 9.396], [5.841, 9.651, 9.278], [2.146, 5.683, 13.153], [8.206, 0.493, 6.15], [6.148, 6.028, 7.596], [8.221, 3.423, 12.095], [6.993, 0.261, 7.244], [0.942, 2.865, 13.05], [1.422, 9.723, 11.909], [1.627, 2.932, 8.194], [8.802, 3.104, 6.673], [9.844, 9.349, 9.497], [5.395, 8.51, 7.178], [6.852, 3.969, 9.099], [8.261, 2.457, 10.787], [4.7, 6.275, 9.723], [9.749, 0.4, 6.664], [2.838, 5.842, 6.32], [2.798, 2.52, 9.263], [8.499, 6.055, 10.722], [6.935, 6.197, 11.046], [6.639, 9.308, 7.913], [1.596, 1.596, 5.974], [2.098, 2.263, 12.076], [2.412, 4.269, 6.034], [5.266, 8.108, 11.502], [6.272, 1.612, 9.432], [9.667, 7.594, 5.67], [8.064, 9.692, 5.155], [3.443, 5.37, 9.275], [0.899, 9.18, 8.915], [7.376, 5.182, 8.165], [8.52, 5.915, 9.088], [1.785, 2.467, 10.521], [3.822, 3.787, 9.086], [4.589, 6.57, 23.034], [4.258, 8.32, 24.845], [3.11, 10.07, 24.419], [7.067, 4.82, 24.798], [0.536, 4.522, 21.15], [9.512, 8.323, 24.842], [7.11, 10.074, 22.839], [9.709, 3.57, 17.299], [0.446, 1.32, 23.312], [0.597, 8.573, 20.732], [5.703, 4.819, 23.32], [7.106, 1.498, 17.468], [3.113, 3.07, 24.416], [1.815, 4.826, 24.795], [10.349, 8.935, 18.48], [7.116, 6.564, 22.837], [6.21, 3.479, 19.034], [5.824, 10.229, 20.6], [4.586, 3.07, 23.026], [4.584, 10.073, 23.034], [9.837, 6.574, 23.029], [1.814, 1.32, 24.785], [9.511, 4.826, 24.845], [1.71, 10.126, 19.74], [3.846, 10.253, 16.542], [8.366, 6.57, 24.422], [5.701, 1.322, 23.324], [9.509, 1.316, 24.84], [8.364, 3.071, 24.427], [4.239, 4.472, 15.001], [1.861, 3.074, 22.832], [9.906, 4.614, 19.418], [4.567, 4.664, 19.506], [7.116, 3.071, 22.841], [8.716, 2.866, 19.504], [9.837, 3.074, 23.037], [1.137, 3.558, 18.87], [7.733, 3.449, 17.622], [9.83, 10.07, 23.024], [7.07, 8.32, 24.791], [6.968, 6.543, 17.196], [1.861, 10.067, 22.832], [1.865, 6.57, 22.832], [7.22, 3.174, 20.753], [7.275, 6.474, 20.702], [4.255, 1.325, 24.844], [4.26, 7.891, 19.378], [3.113, 6.569, 24.42], [1.065, 1.16, 20.966], [0.944, 2.428, 17.186], [1.771, 3.002, 20.736], [8.761, 7.131, 16.859], [3.615, 3.172, 20.231], [0.329, 7.578, 15.04], [0.452, 4.824, 23.318], [8.719, 7.846, 20.19], [1.817, 8.322, 24.789], [5.983, 6.646, 19.055], [3.739, 9.792, 20.243], [8.364, 10.07, 24.421], [7.067, 1.324, 24.8], [9.566, 8.837, 16.382], [8.07, 5.332, 18.549], [4.257, 4.816, 24.839], [0.45, 8.324, 23.314], [5.699, 8.322, 23.32], [5.802, 9.997, 18.54], [5.881, 1.57, 21.237], [5.883, 4.869, 21.16], [8.453, 4.901, 21.018], [0.107, 6.542, 19.233], [3.439, 6.272, 19.919], [6.081, 4.988, 14.158], [1.301, 0.853, 18.261], [3.462, 8.882, 16.873], [7.145, 6.785, 13.635], [9.041, 2.5, 13.23], [4.513, 7.808, 17.345], [3.407, 4.372, 16.284], [6.916, 4.793, 16.176], [0.65, 9.903, 15.581], [2.736, 2.975, 16.402], [7.667, 0.294, 19.688], [1.001, 5.72, 14.761], [0.073, 2.056, 15.248], [10.017, 4.38, 14.449], [2.739, 8.198, 15.642], [8.422, 8.797, 14.662], [6.3, 9.206, 13.542], [10.165, 7.934, 19.642], [5.829, 8.228, 21.068], [7.189, 0.163, 18.217], [2.578, 8.758, 18.22], [8.041, 9.766, 17.344], [7.081, 8.128, 14.387], [6.33, 7.819, 15.675], [10.269, 2.928, 14.062], [4.298, 4.651, 17.496]]}, "structure_after_r2SCAN": {"cell_angstrom": [10.5, 10.5, 30.0], "elements": "O Si Si O O Si Si O O Si O O O O O O Si Si O O O O O Si O O O O O Si O O Si Si Si O O O O O Si O Si O O Si O Si O O O O O O Si Si Si O Si O Si O O O O O Si Si Si O O O O O Hf O O O O O Hf O Hf O Hf O O O O Hf O O O O O Hf O Hf Hf O Hf O O Hf Hf O O O O Hf O O Hf O O Hf Hf O Hf Hf O Hf Hf O O O Hf O O O O Hf O Hf O O Hf Hf O O O O O O In O P O O O P O O O O In O O O O O P O P O O P O P O", "tags": "10001001011011011111001100001111101001110010110010011001110010110010011122221221212122121122222112222121121211221221121211111121211221122211111111111111111111111111111111", "positions_angstrom": [[3.393, 3.368, 12.299], [0.858, 0.258, 6.542], [0.683, 7.931, 6.194], [0.767, 7.976, 7.824], [6.95, 3.748, 12.822], [5.648, 7.048, 6.448], [1.409, 3.101, 6.607], [4.69, 5.674, 12.258], [6.904, 7.275, 5.396], [1.703, 8.888, 14.634], [10.413, 9.704, 11.995], [8.52, 2.298, 8.069], [2.397, 5.612, 16.243], [5.37, 0.242, 11.46], [2.857, 6.079, 7.914], [2.165, 8.888, 13.073], [3.147, 5.01, 12.156], [5.196, 0.577, 9.868], [9.353, 7.368, 11.144], [1.825, 9.145, 10.3], [10.346, 3.455, 6.348], [1.143, 9.414, 5.66], [2.226, 0.696, 12.133], [9.321, 8.992, 11.008], [4.306, 6.373, 5.792], [8.108, 4.556, 6.848], [7.948, 8.412, 7.481], [8.141, 2.042, 5.596], [7.784, 9.467, 11.294], [7.533, 2.543, 9.336], [9.074, 4.761, 11.506], [2.567, 5.398, 10.654], [5.433, 6.592, 11.106], [8.178, 8.204, 5.86], [6.245, 9.426, 11.869], [1.36, 10.481, 8.065], [1.685, 6.778, 5.666], [3.734, 1.2, 9.424], [5.834, 9.674, 9.267], [2.155, 5.634, 13.182], [8.206, 0.493, 6.15], [6.148, 6.028, 7.596], [8.302, 3.42, 12.065], [6.993, 0.261, 7.244], [1.111, 2.823, 13.178], [1.544, 9.738, 11.832], [1.627, 2.932, 8.194], [8.802, 3.104, 6.673], [9.868, 9.37, 9.515], [5.395, 8.51, 7.178], [6.852, 3.969, 9.099], [8.243, 2.428, 10.779], [4.709, 6.326, 9.699], [9.749, 0.4, 6.664], [2.838, 5.842, 6.32], [2.788, 2.568, 9.282], [8.525, 6.057, 10.689], [6.952, 6.159, 10.991], [6.639, 9.308, 7.913], [1.596, 1.596, 5.974], [2.175, 2.307, 12.068], [2.412, 4.269, 6.034], [5.358, 8.149, 11.448], [6.25, 1.631, 9.37], [9.667, 7.594, 5.67], [8.064, 9.692, 5.155], [3.452, 5.407, 9.286], [0.899, 9.18, 8.915], [7.376, 5.182, 8.165], [8.536, 5.927, 9.055], [1.771, 2.581, 10.541], [3.821, 3.822, 9.089], [4.988, 6.901, 22.9], [4.658, 8.65, 24.71], [3.51, 10.401, 24.284], [7.467, 5.151, 24.664], [0.916, 4.864, 21.014], [9.911, 8.654, 24.708], [7.51, 10.404, 22.705], [10.059, 3.879, 17.216], [0.846, 1.651, 23.178], [0.908, 8.944, 20.373], [6.102, 5.15, 23.186], [7.613, 1.63, 17.306], [3.512, 3.4, 24.282], [2.215, 5.156, 24.66], [10.509, 9.056, 18.062], [7.516, 6.895, 22.703], [6.558, 3.755, 18.873], [6.268, 10.523, 20.485], [4.986, 3.401, 22.891], [4.984, 10.403, 22.9], [10.237, 6.904, 22.895], [2.213, 1.651, 24.65], [9.91, 5.156, 24.711], [2.168, 10.477, 19.787], [3.969, 10.591, 16.406], [8.766, 6.901, 24.288], [6.101, 1.653, 23.189], [9.908, 1.647, 24.706], [8.764, 3.402, 24.293], [4.388, 4.709, 14.902], [2.26, 3.405, 22.698], [10.269, 4.898, 19.285], [4.933, 4.997, 19.337], [7.516, 3.401, 22.706], [9.054, 3.112, 19.401], [10.236, 3.405, 22.902], [1.474, 3.768, 18.76], [8.083, 3.613, 17.509], [10.23, 10.401, 22.89], [7.469, 8.65, 24.656], [7.4, 6.682, 17.055], [2.26, 10.398, 22.697], [2.265, 6.9, 22.698], [7.574, 3.526, 20.628], [7.631, 6.8, 20.562], [4.655, 1.655, 24.71], [4.642, 8.236, 19.23], [3.512, 6.9, 24.286], [1.45, 1.536, 20.921], [1.184, 2.594, 17.138], [2.159, 3.367, 20.627], [9.156, 7.17, 16.472], [4.012, 3.542, 20.157], [0.568, 7.726, 14.843], [0.851, 5.155, 23.183], [9.086, 8.081, 19.959], [2.217, 8.653, 24.655], [6.345, 6.954, 18.869], [4.164, 10.11, 20.193], [8.764, 10.4, 24.286], [7.466, 1.655, 24.665], [9.775, 8.982, 16.084], [8.443, 5.556, 18.403], [4.657, 5.147, 24.705], [0.85, 8.654, 23.18], [6.098, 8.652, 23.186], [6.049, 10.359, 18.418], [6.338, 1.868, 21.086], [6.255, 5.202, 21.007], [8.829, 5.226, 20.863], [0.499, 6.8, 19.033], [3.84, 6.611, 19.783], [6.25, 5.113, 14.119], [1.594, 1.065, 18.258], [3.655, 9.216, 16.798], [7.24, 6.895, 13.474], [9.194, 2.486, 13.138], [4.762, 8.2, 17.211], [3.548, 4.602, 16.172], [7.183, 4.912, 16.094], [0.831, 10.07, 15.283], [2.868, 3.202, 16.23], [8.091, 0.325, 19.456], [0.981, 5.784, 14.79], [0.049, 2.141, 15.312], [10.055, 4.418, 14.343], [2.928, 8.447, 15.62], [8.553, 8.911, 14.401], [6.32, 9.283, 13.502], [10.496, 8.204, 19.322], [6.24, 8.524, 20.935], [7.506, 0.273, 18.022], [2.86, 9.102, 18.2], [8.115, 9.738, 17.095], [7.207, 8.222, 14.252], [6.568, 7.868, 15.581], [10.346, 2.948, 14.058], [4.441, 4.829, 17.388]]}, "run_times": ["melt and quench of 2 cells with the learned potential PET-MAD, 64 runs (170 atoms): 2,141 to 4,055 s each on 4 vCPUs (AMD EPYC, Intel Xeon).", "r²SCAN relaxation, 128 runs (170 atoms): 120 to 1,456 s each on 16 vCPUs (AMD EPYC, Intel Xeon).", "HSE06 single point, 4 runs (170 atoms): 403 to 1,291 s each on 16 vCPUs (AMD EPYC, Intel Xeon)."]}